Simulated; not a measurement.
{"formula": "LiSrPu2N4", "space_group": "Cmcm", "property": "orbital make-up of the electronic states", "method": {"name": "r²SCAN, with Löwdin's projections of the states", "program": "our DFT code", "known_error": "In our tests on 61 crystals, our DFT code and VASP agreed within 0.05 eV on a centre and 1 point on a share nine times in ten, but another choice of orbitals often changes a share by 10 to 60% of itself, and typically moves a centre by 0.1 eV, or by 0.3 for an early metal's d and 0.7 for a metal's p."}, "notes": ["Our DFT code projects the states on free atoms' orbitals, made orthogonal by Löwdin's method, and our own script averages over energy, so counts and shares are approximate.", "A shell's centre is the mean energy of the middle 80% of its filled states, over all its element's atoms, and its marks are the means around their 10% and 90% points. Its count includes its share of the bonds, so a formally empty shell has one too.", "What a shell has below the lowest energy that is counted, as in the 2s bands of N, O and F, is left out, so its count can be short.", "Energies are from the Fermi level, and states are counted down to −12 eV. A shell may have gaps between its marks, so its centre is a mean and needn't be a level. Weight in a distant band can pull a mark far out, and the centre too.", "In reality the 5f states of Pu are much changed by spin–orbit coupling and by correlation, which are left out, so their figures are only a rough guide.", "Densities of states are of both spins, and are converged to about 5%, except beside narrow peaks and in dips. Those at the Fermi level are averaged over about 0.1 eV, so beside a steep edge they take in its tail.", "The rest of the states lies in shells that aren't named, such as most elements' outer s, or in no orbital, as between the atoms. Most metals' empty p shells aren't projected on, so their neighbours' counts and shares take in part of that weight.", "The empty d shell of Sr is projected on for the shares, and not for the counts.", "The d shells of Sr and Pu are wide enough to take in part of the neighbours' states, so their weight in the filled states and at the Fermi level can be too high.", "The remaining notes are on the crystal's structure and ground state.", "A partly filled 5f shell has several states in r²SCAN, and a calculation can end in one that is up to 0.1 eV per atom above the lowest, with another gap and another ranking of the magnetic orders. In our tests, r²SCAN's volumes for metals with moments on plutonium ran from 6% too small to 10% too large.", "The ground state's moments on plutonium are the spins alone, without the orbital moments that spin–orbit coupling brings. The real moments on plutonium, and their order, may be quite different, and in many such metals they vanish.", "DFT can miss strong correlation in the 5f bands of plutonium, so the real states at the Fermi level may be quite different.", "r²SCAN can give a metal moments that are too large, or that the real one lacks, and can choose the wrong order."], "caution": "The crystal's structure or ground state is in some doubt; see the notes after the results.", "structure": {"cell": {"a": 3.543, "b": 11.473, "c": 11.262}, "sites": [["Li", "4c", 0, 0.1714, 0.25], ["Sr", "4c", 0, 0.9014, 0.25], ["Pu", "8f", 0, 0.3673, 0.5582], ["N", "4a", 0, 0, 0], ["N", "4c", 0, 0.5771, 0.25], ["N", "8f", 0, 0.2571, 0.1016]], "relaxed_in": "r²SCAN", "starting_structure": "a calculated one from the Alexandria database"}, "values": {"filled_shells": {"Pu 6d": {"electrons_per_atom": 1.8, "centre_eV": -3.25, "lower_mark_eV": -4.3, "upper_mark_eV": -1.6}, "Pu 5f": {"electrons_per_atom": 4.9, "centre_eV": -1.73, "lower_mark_eV": -3.1, "upper_mark_eV": -0.7}, "N 2p": {"electrons_per_atom": 4.0, "centre_eV": -2.75, "lower_mark_eV": -4.0, "upper_mark_eV": -1.4}}, "states_at_the_fermi_level_per_eV_per_atom": 0.2, "mean_states_per_eV_per_atom_in_ranges_from_the_fermi_level": {"−1.5 to 0 eV": 0.58, "−0.3 to 0 eV": 0.21, "0 to 0.3 eV": 0.44, "0 to 1.5 eV": 0.67}, "shares_at_the_fermi_level_percent": {"Pu 5f": 75, "N 2p": 17, "Pu 6d": 3, "Sr 4d": 2, "the rest": 3}, "states_at_the_fermi_level_per_eV_per_atom_of_its_element": {"Sr 4d": 0.025, "Pu 6d": 0.028, "Pu 5f": 0.61, "N 2p": 0.07}}, "ground_state": {"method": "r²SCAN", "program": "our DFT code", "energy_above_hull_meV_per_atom": 0, "magnetic_order": "antiferromagnetic", "kind_of_order_is_decided_in_this_method": false}, "notes_on_the_results": {"notes": ["Within 1.5 eV of the Fermi level the density of states, per eV and atom and averaged over about 0.1 eV, is highest (1.42) at +1.45 eV. Within 1.5 eV of the Fermi level it is lowest (0.19) at −0.05 eV.", "The remaining notes are on the crystal's structure and ground state.", "The magnetic order is undecided, since the lowest states are too close to rank with confidence.", "Spin–orbit coupling takes the ground state's density of states at the Fermi level from 0.20 to 0.34 per eV per atom."]}, "run_times": {"this_property": ["Our DFT code, r²SCAN single point with density of states, 2 runs (32 atoms, 120 k-points, 684-point k-mesh for the density of states, spin-polarised): 4.8 to 7.8 min each on 32 vCPUs (AMD EPYC).", "Of these, the runs added for the analysis of the shells (methods run: r²SCAN) used 2.5 vCPU-hours.", "Of these, the runs added for the analysis of the Fermi level (methods run: r²SCAN) used 4.1 vCPU-hours.", "A calculation may also rest on runs that weren't added for it."]}}